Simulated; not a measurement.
{"formula": "GaO", "space_group": "P4_12_12", "property": "point defect", "of": {"defect": "F on O's site"}, "method": {"name": "HSE06 supercell at one k-point, with the atoms held where r²SCAN left them after a search in PBEsol, and corrected for its size", "program": "VASP 6.6.1, with our DFT code for the band gap and the permittivities, and pydefect 0.10.1 for the correction"}, "notes": ["Charges from +1 to −3 were calculated, in a supercell of 64 atoms whose images lie 10.7 Å apart. There, at one mean-value k-point, away from Γ, VASP relaxed 20 defect structures with PBEsol, and then, with r²SCAN, the best at each charge that the defect held. A relaxation stops, often at its first step in the second functional, once it is predicted to gain under 4 meV more in the first or 8 meV in the second, and that gain is counted. One that runs out of steps may have up to 50 meV left. The size correction (after Kumagai and Oba) uses a static permittivity of 6.7 to 7.2 by axis.", "A charge more negative than −1 would be unusual for this defect, and isn't counted. Its last electrons may be trapped on the host's atoms beside it.", "The remaining notes are on the crystal's structure and ground state.", "The crystal lies 61 meV per atom above another structure of this formula, one from our own calculations in space group Pbca.", "The gap in r²SCAN is typically 20 to 30% too narrow, by our tests."], "caution": "Some of these results are doubtful; see the notes after them.", "values": {"host_band_gap_eV": 4.86, "stable_charges": [1, -1], "further_charges_may_be_stable": true, "transition_levels": [{"charges": "+1/-1", "above_valence_band_eV": 3.16, "below_conduction_band_eV": 1.7}]}, "structure": {"cell": {"a": 5.351, "c": 8.961}, "sites": [["Ga", "8b", 0.0532, 0.1641, 0.1523], ["O", "8b", 0.0587, 0.7375, 0.4604]], "relaxed_in": "r²SCAN", "starting_structure": "a calculated one from the Alexandria database"}, "ground_state": {"method": "r²SCAN", "program": "our DFT code", "energy_above_hull_meV_per_atom": 61, "magnetic_order": "none"}, "notes_on_the_results": {"notes": ["VASP then ran HSE06 on five of the defect's structures and on the perfect cell, with the atoms held. Those are the states that were stable in r²SCAN or might become so, and the hybrid hasn't tested any other charge. The valence-band top is the perfect cell's highest level, moved by r²SCAN's step from its k-point to the true top, and the gap of 4.9 eV is HSE06's by our DFT code.", "The study in r²SCAN has these doubts. At a charge of −3, but for the move of the conduction-band bottom to HSE06's, electrons are bound hardly more deeply than in the perfect crystal, if at all, and may lie on the host. So that charge isn't counted. Whether a charge more negative than −1 is stable isn't known, since that turns on an energy that this method can't give. The hybrid ran only on its structures, so a level beside a charge of −3 isn't settled here either.", "As the Fermi level rises through the gap, the defect's charge seems to go from +1 to −1, then −3. (+1/−1) lies 3.16 eV above the valence-band top and 1.70 eV below the conduction-band bottom. It takes more than one electron at once (negative U), and there the charge 0 lies 0.46 eV higher. (−1/−3) isn't settled, and came out 4.50 eV above the valence-band top and 0.37 eV below the conduction-band bottom. It takes more than one electron at once (negative U), and there the charge −2 lies 0.15 eV higher.", "Counting from the valence-band top, the study from r²SCAN's energies, in the same gap, has (+1/−1) at 3.00 eV; (−1/−3) at 4.30 eV. Not all of that study's levels are settled.", "At a charge of +1, it has 3 Ga at 2.01 to 2.20 Å, where O had 3 Ga at 1.86 to 1.92 Å. At a charge of −1, it has 1 Ga at 1.93 Å, where O had 3 Ga at 1.86 to 1.92 Å (of which 2 Ga are now 2.58 to 2.86 Å away), and lies 1.8 Å off the site, and one O atom has moved 0.7 Å away from the defect's site. At a charge of −3, it has 3 Ga at 2.13 to 2.44 Å and 1 O at 2.48 Å, where O had 3 Ga at 1.86 to 1.92 Å (of which 2 Ga are now 2.96 to 4.58 Å away), and lies 2.3 Å off the site, and one Ga atom has moved 1.3 Å away from the defect's site.", "At a charge of −3 it has moved so far that it is really an interstitial beside a vacancy. Only the nearest neighbours are listed, so longer bonds may be left out.", "HSE06 often makes so wide a gap too narrow, by a few tenths of an eV or, in the widest, by over 2 eV, so levels may lie further from one edge or both than is given, and one just inside the true gap may be missed."], "on_the_method": {"known_error": "Twenty donors' levels were 0.13 eV from measured ones on average, but the eight deeper than 0.1 eV were 0.3 off and the worst 1.2."}}, "run_times": {"this_property": ["Our DFT code, r²SCAN single point (16 atoms, 36 k-points): 9 s on 4 vCPUs (Intel Xeon).", "Our DFT code, HSE06 single point with band energies (16 atoms, 32 k-points, bands at 2 k-points): 55 s on 16 vCPUs (Intel Xeon).", "Our DFT code, r²SCAN single point with band energies (16 atoms, 72 k-points, bands at 4 k-points): 16 s on 4 vCPUs (Intel Xeon).", "Our DFT code, r²SCAN DFPT Γ-point phonons, permittivity and Born charges with their ground state (16 atoms, 36 k-points, further k-points of its own for the field's response): 52 s on 16 vCPUs (AMD EPYC).", "pydefect, finite-size charge corrections, 25 runs: 1 to 3 s each on 4 vCPUs (AMD EPYC), summing to 53 s.", "Its runs, timed or not, include those on the perfect crystal, and the semilocal search for the defect's structures."]}}